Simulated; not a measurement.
{"formula": "SrCaCuSb2", "space_group": "Cmc2_1", "property": "optical response and colour of a metal", "method": {"name": "r²SCAN+rVV10", "program": "dft", "known_error": "In our tests on 21 metals, its reflectance near 633 nm missed the measured one by 4 percentage points in the median, but by 19 to 28 in copper, TiN and AuAl₂, and in an earlier test by 38 in VN."}, "notes": ["The spectrum is that of independent particles, without local fields or spin–orbit coupling. The free electrons' damping isn't calculated, but taken as 0.1 eV. The transitions between bands are smeared by 0.1 eV, and their lifetimes, which would smooth peaks and dips, are left out.", "A reflectance is a flat surface's at normal incidence, and the colour is that of its mirror reflection in daylight. They and ε are means over polarisations. The film is free-standing and has that mean ε, and the sunlight is AM1.5G. The sphere is far smaller than the wavelength, and a value for a range is a mean over photon energy.", "r²SCAN+rVV10 puts the filled d bands of Cu too high, so any transitions from them begin too low, in a true metal by some tenths of an eV.", "The lowest plasmon is taken as the first energy at which ε₁ rises through zero with an ε₂ under 2, or under 5 if that zero is sharp. The strongest peak of energy loss can lie far higher."], "structure": {"cell": {"a": 4.583, "b": 17.228, "c": 7.131}, "sites": [["Sr", "4a", 0, 0.2074, 0], ["Ca", "4a", 0, 0.0135, 0.2642], ["Cu", "4a", 0, 0.4142, 0.1109], ["Sb", "4a", 0, 0.1559, 0.5301], ["Sb", "4a", 0, 0.436, 0.4869]], "relaxed_in": "r²SCAN+rVV10", "starting_structure": "a calculated one from the Open Quantum Materials Database"}, "values": {"unscreened_plasma_energy_of_free_electrons_eV": 2.43, "least_unscreened_plasma_energy_over_polarisations_eV": 1.62, "polarisation_of_plasmon_and_onset": "along a", "lowest_plasmon_eV": 1.34, "interband_onset_eV": null, "width_of_clear_window_above_plasmon_eV": 0.0, "reflectance_percent": {"450 nm": 35, "550 nm": 29, "633 nm": 22, "650 nm": 22}, "permittivity_at_633_nm": {"ε1": 6.5, "ε2": 3.1}, "interband_ε2": {"0.5 eV": 23, "0.75 eV": 16, "1 eV": 9.1, "1.25 eV": 3.8, "1.5 eV": 3.8, "2 eV": 2.9, "3 eV": 11, "5 eV": 7.4}, "colour_CIELAB": {"L*": 60, "a*": -5, "b*": -10, "C*": 11}, "sunlight_absorbed_by_an_opaque_piece_percent": 66, "daylight_through_a_10_nm_film_percent": 58, "width_of_hyperbolic_range_eV": 0.0, "absorption_of_a_small_sphere_in_water_um2_per_um3": {"400 to 700 nm": 8.2, "700 to 1350 nm": 12}, "mean_interband_ε2_from_800_to_2500_nm": 10}, "ground_state": {"method": "r²SCAN+rVV10", "program": "dft", "energy_above_hull_meV_per_atom": 87, "magnetic_order": "none"}, "notes_on_the_results": {"notes": ["The free electrons' plasma energy is 2.43 eV (3.1 along a, 1.6 along b and 2.4 along c). The plasmon is given for light polarised along a, where the crystal conducts best. With the transitions between bands, the lowest plasmon lies at 1.34 eV, where that polarisation's ε₁ rises through zero and ε₂, with the free electrons' part, is 2.3. With such a loss a zero counts only if its width is under a fifth of its energy, and this one's width is 0.23 eV, which depends on the assumed damping. By axis, the lowest plasmons are: 1.34 eV along a, none under 8 eV (a zero at 0.31 eV is too damped) along b and none under 8 eV (a zero at 1.09 eV is too damped) along c.", "Up to 8 eV, the mean ε₂ of the transitions between bands has local peaks of 4.9 at 1.6 eV and 13 at 3.5 eV. For light polarised along a, the ε₂ of the transitions between bands is already over 1 at 0.3 eV, the lowest energy that is looked at, so no onset is given. It is over 1 at the plasmon, so no clear window, in which it would stay under 1, opens there.", "Between 0.5 and 5 eV, a small sphere of it in water absorbs with its most prominent peak at 1.22 eV, where its cross-section for each volume is 21 μm² per μm³ and ε is −2.4 + 3.3i for the polarisation that absorbs most. By 5 eV that cross-section has risen further, to 61. The sphere's plasmon needs ε₁ near −3.5 and a small ε₂.", "From 4.08 eV to 4.77 eV, ε₁ is negative for one polarisation and positive for another, and that is the widest of several such stretches. But to count as hyperbolic it has to be larger in size than ε₂ in both, and no such range is 0.05 eV wide. Within that stretch it comes nearest at 4.16 eV, where ε is 0.96 + 10i along a, −1.0 + 11i along b and 0.47 + 7.8i along c."]}, "run_times": {"this_property": ["r²SCAN+rVV10 single point with independent-particle optics (10 atoms, 240 k-points, 120-point k-mesh for the optics, 167 bands, k·p interpolation between the k-points): 2.9 min on 4 vCPUs (Intel Xeon)."]}}